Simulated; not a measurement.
{"formula": "LiBa2CoH6", "space_group": "P-3m1", "property": "refractive index and optical absorption", "method": {"name": "r²SCAN by independent particles, moved to HSE06's gap, without excitons, local fields, phonons or spin–orbit coupling", "program": "dft", "known_error": "We have no test on magnets, and in our tests on 54 other crystals with direct gaps over 1.2 eV, it missed the refractive index measured below the gap by 3% on average."}, "notes": ["In a magnet one shift for all transitions is crude, and those within an ion's own shell, which colour many such crystals, are missing.", "HSE06 can open a false gap in a magnetic chalcogenide, pnictide or intermetallic compound of V, Cr, Fe, Co or Ni that is really a metal, or make a real gap far too wide: in one of our tests three times the measured one.", "The onsets share the error of HSE06's gap. In our tests on 44 magnetic insulators of 3d metals, HSE06 missed the measured gap, mostly an edge of absorption, by 0.7 eV on average, and was usually too wide.", "The remaining notes are on the crystal's structure and ground state.", "r²SCAN can choose the wrong magnetic order, or give one to a crystal that really has none.", "r²SCAN puts the magnetic metals Cr, Fe and Co too low in energy beside many of their compounds, so this crystal's energy above the hull may be too high."], "caution": "Some of these results are doubtful; see the notes after them.", "structure": {"cell": {"a": 5.563, "c": 4.706}, "sites": [["Li", "1a", 0, 0, 0], ["Ba", "2d", "1/3", "2/3", 0.2586], ["Co", "1b", 0, 0, 0.5], ["H", "6i", 0.1501, 0.8499, 0.721]], "relaxed_in": "r²SCAN", "starting_structure": "a calculated one from the Alexandria database"}, "values": {"refractive_index_at_long_wavelengths": 2.41, "electronic_permittivity": 5.81, "refractive_index_at_589_nm": 2.79, "refractive_index_at_589_nm_by_polarisation": {"across c": 2.82, "along c": 2.74}, "birefringence_at_long_wavelengths": 0.06, "birefringence_at_589_nm": 0.107, "abbe_number": null, "onset_of_direct_absorption_at_1_per_μm_eV": 1.85, "onset_above_band_gap_eV": 0.25, "onset_of_direct_absorption_at_10_per_μm_eV": 2.46, "direct_absorption_at_589_nm_per_μm": 3.8, "efficiency_of_an_ideal_solar_cell_0.5_μm_thick_by_direct_absorption_percent": 21.7}, "ground_state": {"method": "r²SCAN", "program": "dft", "energy_above_hull_meV_per_atom": 25, "magnetic_order": "antiferromagnetic"}, "notes_on_the_results": {"notes": ["Every transition is moved up by 0.69 eV, which makes the least direct gap 1.74 eV, as in HSE06. The band gap in HSE06 is 1.60 eV, and without phonons nothing is absorbed between the two.", "The transition across r²SCAN's least direct gap is forbidden or nearly so: its Kane energy 2|p|²/m is under 0.01 eV. The first transition at that point whose mean Kane energy is 1 eV or more lies 0.70 eV higher.", "Some polarisation reaches 1 per μm at 1.82 eV, and at 2.30 eV all of them do, a spread of 0.48 eV. By axis, it is first reached at 1.94 eV across c and 1.82 eV along c.", "Up to 9 eV, the mean ε₂, smoothed by 0.1 eV, has peaks of 6.9 at 3.6 eV and 7.2 at 6.8 eV.", "Light of 589 nm lies above the direct gap, so the index there is the real part of a complex one, which we haven't tested and which can change fast with the wavelength. The mean index rises by 0.1043 from 656 to 486 nm, for an Abbe number of 17.2, which doesn't count, since the crystal absorbs at or near those wavelengths.", "Sunlight (AM1.5G) offers 25.5 mA/cm² above the band gap of 1.60 eV, of which a film 500 nm thick on a mirror, with no reflection at its front, absorbs 18.2 by direct transitions. With only the radiative loss of a perfect absorber with that gap, a film's efficiency would be 21.7%.", "The order of its spins splits polarisations that the given structure makes alike, so the spread of the onsets is unsure, and the birefringence may owe something to that order.", "The remaining notes are on the crystal's structure and ground state.", "A non-collinear magnetic order, of which none was calculated, is likely to be lower.", "Without a U, the gap in r²SCAN of a compound with moments on an open d shell can be several times too narrow."]}, "run_times": {"this_property": ["HSE06 single point with band energies (20 atoms, 36 k-points, bands at 6 k-points, spin-polarised): 52 s on 16 vCPUs (Intel Xeon).", "r²SCAN single point with independent-particle optics (20 atoms, 150 k-points, 75-point k-mesh for the optics, 133 bands, k·p interpolation between the k-points, spin-polarised): 68 s on 16 vCPUs (Intel Xeon).", "r²SCAN single point with independent-particle optics (20 atoms, 150 k-points, 1 k-point for the optics, 56 empty bands, spin-polarised): 39 s on 16 vCPUs (Intel Xeon).", "Together these used 42 vCPU-minutes."]}}